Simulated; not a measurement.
{"formula": "V2Ru3Pt", "space_group": "I4_1/amd", "property": "Bader charges", "method": {"name": "r²SCAN, with Bader's analysis of the density", "program": "our DFT code", "known_error": "In our tests on over 100 crystals, our DFT code's and VASP's mean charges of an element differed by 0.01 e in the median, and by about 0.3 e at most, in perchlorates, where our DFT code's match a calculation with all the electrons."}, "notes": ["Sites are numbered by element in the order of the structure's list, and are given only where an element's atoms differ by 0.05 e or more.", "A Bader charge is not an oxidation state: in a salt it's usually smaller, and in an alloy it also counts how the atoms share the space.", "Our own script averages the atoms' charges, and gives any maximum of the density on a bond between two like atoms of a non-metal or metalloid to those atoms.", "Electrons between the atoms, as in an electride, count as an atom's unless the density has a maximum there.", "The values leave out spin–orbit coupling."], "values": {"mean_charges_e": {"V": 1.14, "Ru": -0.44, "Pt": -0.96}, "charges_of_unlike_sites_e": {"Ru1": -0.19, "Ru2": -0.56}, "mean_basin_volumes_Å3": {"V": 9.5, "Ru": 15.5, "Pt": 16.8}}, "structure": {"origin_choice": 2, "cell": {"a": 3.744, "c": 23.49}, "sites": [["V", "8e", 0, 0.25, 0.0444], ["Ru", "4a", 0, 0.75, 0.125], ["Ru", "8e", 0, 0.25, 0.2078], ["Pt", "4b", 0, 0.25, 0.375]], "relaxed_in": "r²SCAN", "starting_structure": "a calculated one from the Alexandria database"}, "ground_state": {"method": "r²SCAN", "program": "our DFT code", "energy_above_hull_meV_per_atom": 124, "magnetic_order": "none"}, "run_times": {"this_property": ["Our DFT code, r²SCAN single point with Bader charges (12 atoms, 675 k-points): 58 s on 4 vCPUs (Intel Xeon)."]}}